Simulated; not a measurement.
{"formula": "Hf2TiAuN", "space_group": "P4/mmm", "property": "optical response and colour of a metal", "method": {"name": "r²SCAN", "program": "dft", "known_error": "In our tests on 21 metals, its reflectance near 633 nm missed the measured one by 4 percentage points in the median, but by 19 to 28 in copper, TiN and AuAl₂, and in an earlier test by 38 in VN."}, "notes": ["The spectrum is that of independent particles, without local fields or spin–orbit coupling. The free electrons' damping isn't calculated, but taken as 0.1 eV. The transitions between bands are smeared by 0.1 eV, and their lifetimes, which would smooth peaks and dips, are left out.", "A reflectance is a flat surface's at normal incidence, and the colour is that of its mirror reflection in daylight. They and ε are means over polarisations. The film is free-standing and has that mean ε, and the sunlight is AM1.5G. The sphere is far smaller than the wavelength, and a value for a range is a mean over photon energy.", "r²SCAN puts the filled d bands of Au too high, so any transitions from them begin too low, in a true metal by some tenths of an eV. These are the figures of the magnetic order that is given, and can change much with that order. The plasma energy and colour can be far off if the moments are false.", "The lowest plasmon is taken as the first energy at which ε₁ rises through zero with an ε₂ under 2, or under 5 if that zero is sharp. The strongest peak of energy loss can lie far higher. Over 8 eV ε₁ often grazes zero, so the plasmon can be many eV wide, and another zero could have counted. Its energy hasn't been tested against measurement.", "The remaining notes are on the crystal's structure and ground state.", "r²SCAN can give a metal moments that are too large, or that the real one lacks, and can choose the wrong order."], "structure": {"cell": {"a": 4.413, "c": 4.091}, "sites": [["Hf", "2e", 0, 0.5, 0.5], ["Ti", "1a", 0, 0, 0], ["Au", "1c", 0.5, 0.5, 0], ["N", "1b", 0, 0, 0.5]], "relaxed_in": "r²SCAN", "starting_structure": "a calculated one from the Alexandria database"}, "values": {"unscreened_plasma_energy_of_free_electrons_eV": 3.04, "polarisation_of_plasmon_and_onset": "none, as they are those of the mean ε", "lowest_plasmon_eV": 13.88, "interband_onset_eV": null, "reflectance_percent": {"450 nm": 51, "550 nm": 50, "633 nm": 52, "650 nm": 53}, "permittivity_at_633_nm": {"ε1": 3.7, "ε2": 20}, "interband_ε2": {"0.5 eV": 21, "0.75 eV": 18, "1 eV": 22, "1.25 eV": 23, "1.5 eV": 26, "2 eV": 20, "3 eV": 14, "5 eV": 8.0}, "colour_CIELAB": {"L*": 76, "a*": 0, "b*": -1, "C*": 1}, "sunlight_absorbed_by_an_opaque_piece_percent": 48, "daylight_through_a_10_nm_film_percent": 23, "width_of_hyperbolic_range_eV": null, "absorption_of_a_small_sphere_in_water_um2_per_um3": {"400 to 700 nm": 14, "700 to 1350 nm": 4.2}, "mean_interband_ε2_from_800_to_2500_nm": 22}, "ground_state": {"method": "r²SCAN", "program": "dft", "energy_above_hull_meV_per_atom": 42, "magnetic_order": "antiferromagnetic"}, "notes_on_the_results": {"notes": ["The free electrons' plasma energy is 3.04 eV (3.0 across c and 3.1 along c). The mean ε₁ first rises through zero at 0.60 eV, but with an ε₂ of 23 that is too damped to count as a plasmon. The lowest zero that is sharp, or has little loss, is the plasmon at 13.88 eV.", "Up to 8 eV, the mean ε₂ of the transitions between bands has local peaks of 26 at 1.5 eV and 9.3 at 5.8 eV. It is already over 1 at 0.3 eV, the lowest energy that is looked at, so no onset is given. A clear window, in which it stays under 1 just above the plasmon, is looked for only where the plasmon lies under 5 eV.", "At 633 nm, by axis, ε is 5.7 + 22i across c and −0.21 + 17i along c.", "Between 0.5 and 5 eV, a small sphere of it in water absorbs with its most prominent peak at 3.64 eV, where its cross-section for each volume is 43 μm² per μm³ and ε is −1.6 + 7.3i for the polarisation that absorbs most. The sphere's plasmon needs ε₁ near −3.5 and a small ε₂.", "From 2.36 eV to 2.83 eV, ε₁ is negative for one polarisation and positive for another, and that is the widest of several such stretches. But to count as hyperbolic it has to be larger in size than ε₂ in both, and no such range is 0.05 eV wide. Within that stretch it comes nearest at 2.44 eV, where ε is −0.29 + 19i across c and 6.3 + 19i along c.", "The order of its spins splits polarisations that the structure makes alike, so its contrast between polarisations and any hyperbolic range may owe something to that order, and aren't given as values."]}, "run_times": {"this_property": ["r²SCAN single point with independent-particle optics (10 atoms, 512 k-points, 168 bands, k·p interpolation between the k-points, spin-polarised): 1.8 min on 16 vCPUs (AMD EPYC)."]}}